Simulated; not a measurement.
{"formula": "K2TlBiCl6", "space_group": "R3", "property": "refractive index and optical absorption", "method": {"name": "r²SCAN+rVV10 by independent particles, moved to HSE06's gap, without excitons, local fields, phonons or spin–orbit coupling", "program": "dft", "known_error": "In our tests on 54 crystals with direct gaps over 1.2 eV, it missed the refractive index measured below the gap by 3% on average, while Abbe numbers were about a quarter too high, and absorption near the edge was often only half the measured."}, "notes": ["The onsets share the error of HSE06's gap. In our tests on ten halides of Tl or Pb, HSE06 without spin–orbit coupling missed the measured gap by 0.3 eV on average, either way.", "In our tests on five halides of Tl or Pb, HSE06's gap with the coupling was 0.4 to 1.0 eV narrower than the measured one.", "The remaining notes are on the crystal's structure and ground state.", "Without spin–orbit coupling, the gap in r²SCAN+rVV10 of a compound of Pb, Bi or Po can be far wider than the real one, as it is in PbTe and Bi₂Te₃.", "With spin–orbit coupling a gap in r²SCAN+rVV10 is usually too narrow, so it needn't be nearer the real one than the gap without."], "caution": "Some of these results are doubtful; see the notes after them.", "values": {"refractive_index_at_long_wavelengths": 1.84, "electronic_permittivity": 3.4, "refractive_index_at_589_nm": 1.91, "refractive_index_at_589_nm_by_polarisation": {"across c": 1.91, "along c": 1.9}, "birefringence_at_long_wavelengths": 0.014, "birefringence_at_589_nm": 0.014, "abbe_number": 17, "onset_of_direct_absorption_at_1_per_μm_eV": 3.93, "onset_above_band_gap_eV": 0.01, "onset_of_direct_absorption_at_10_per_μm_eV": 4.25, "direct_absorption_at_589_nm_per_μm": 0, "efficiency_of_an_ideal_solar_cell_0.5_μm_thick_by_direct_absorption_percent": 0.1}, "structure": {"cell": {"a": 7.723, "c": 19.293}, "sites": [["K", "3a", 0, 0, 0], ["K", "3a", 0, 0, 0.4869], ["Tl", "3a", 0, 0, 0.2102], ["Bi", "3a", 0, 0, 0.6999], ["Cl", "9b", 0.008, 0.3872, 0.4389], ["Cl", "9b", 0.0654, 0.6765, 0.2786]], "relaxed_in": "r²SCAN+rVV10", "starting_structure": "a calculated one from the Alexandria database"}, "ground_state": {"method": "r²SCAN+rVV10", "program": "dft", "energy_above_hull_meV_per_atom": 52, "magnetic_order": "none"}, "notes_on_the_results": {"notes": ["Every transition is moved up by 0.44 eV, which makes the least direct gap 3.92 eV, as in HSE06. That is also its band gap.", "The transition across r²SCAN+rVV10's least direct gap, at Γ, is allowed: its Kane energy 2|p|²/m is 3.79 eV, as a mean over polarisations (5.7 across c and 0.00 along c). That is summed over the 2 transitions within about 0.03 eV of the lowest.", "The polarisations' onsets lie close together: their spread, from where one reaches 1 per μm to where all do, is 0.06 eV.", "Up to 11 eV, the mean ε₂, smoothed by 0.1 eV, has peaks of 3.4 at 5.2 eV, 5.4 at 6.2 eV, 1.8 at 8.0 eV and 2.9 at 10.2 eV.", "Spin–orbit coupling, which is left out, narrows the least direct gap by 1.24 eV, and may move the onsets by as much. The Abbe number would be lower, with the edge so near to blue light. A solar cell's efficiency could be far from this one."]}, "run_times": {"this_property": ["HSE06 single point with band energies (10 atoms, 16 k-points, bands at 1 k-point): 10 s on 16 vCPUs (Intel Xeon).", "r²SCAN+rVV10 single point with independent-particle optics (10 atoms, 4×4×4 k-mesh, 102 bands, k·p interpolation between the k-points): 33 s on 4 vCPUs (Intel Xeon).", "r²SCAN+rVV10 single point with independent-particle optics (10 atoms, 4×4×4 k-mesh, 1 k-point for the optics, 24 empty bands): 27 s on 4 vCPUs (Intel Xeon).", "Together these used 6.7 vCPU-minutes."]}}